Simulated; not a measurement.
{"formula": "Y3Ru2", "space_group": "I4/mmm", "property": "one free layer's structure and bands, and the energy to peel it off the crystal", "method": {"name": "r²SCAN+rVV10", "program": "dft", "known_error": "In our tests its exfoliation energies lay within the wide scatter of measurements for three crystals and 35% under the one measurement for a fourth, and of gapless layers only graphene has been compared, whose work function it put 0.3 eV too low."}, "notes": ["The layer's values leave out spin–orbit coupling.", "The layer was relaxed with about 14 Å of vacuum between its images, keeping its symmetry, and wasn't tested for distortions or unstable vibrations. Its cell is converged to about 0.3% by its stress, with any steps made between relaxations in fixed cells.", "The space group and the ground state are the bulk crystal's, as are the sizes of the errors in the later notes, though their warnings about the method hold for the layer too."], "caution": "Some of these results are doubtful; see the notes after them.", "values": {"exfoliation_energy_meV_per_Å2": 98.0, "exfoliation_energy_meV_per_atom": 228, "layer_band_gap_eV": 0.0, "layer_states_at_fermi_level_per_eV_per_atom": 0.71, "layer_work_function_eV": 3.08, "layer_magnetic_order": "none", "layer_thickness_between_outermost_nuclei_Å": 6.64, "layer_strain_when_freed_percent": -0.6, "layer_spacing_in_the_crystal_Å": 9.65, "shortest_contact_between_layers_Å": 3.88}, "structure": {"free_layer": {"layer_group_in_its_standard_setting": "p4/mmm", "cell": {"a": 3.39, "b": 3.39, "gamma": 90.0}, "columns": ["element", "x", "y", "height_Å"], "atoms": [["Y", 0.0, 0.0, -3.321], ["Y", 0.0, 0.0, 0.0], ["Y", 0.0, 0.0, 3.321], ["Ru", 0.5, 0.5, -1.802], ["Ru", 0.5, 0.5, 1.802]], "relaxed_in": "r²SCAN+rVV10"}, "bulk_crystal": {"cell": {"a": 3.411, "c": 19.299}, "sites": [["Y", "2a", 0, 0, 0], ["Y", "4e", 0, 0, 0.1714], ["Ru", "4e", 0, 0, 0.4085]], "relaxed_in": "r²SCAN+rVV10", "starting_structure": "a guess, made by putting other elements into another crystal's structure, and relaxing or resizing it with learned potentials"}}, "ground_state": {"method": "r²SCAN+rVV10", "program": "dft", "energy_above_hull_meV_per_atom": 0, "magnetic_order": "none"}, "notes_on_the_results": {"notes": ["Those differ slightly, which adds to the error of any difference between the runs, and can by itself fail a check.", "The shortest contact between the crystal's layers is Y–Y, which may be partly a chemical bond, unlike those in the van der Waals crystals of our tests."]}, "run_times": {"this_property": ["r²SCAN+rVV10 single point (5 atoms, 1,792 k-points): 38 s on 4 vCPUs (AMD EPYC).", "r²SCAN+rVV10 single point (5 atoms, 1,792 k-points): 19 s on 16 vCPUs (AMD EPYC).", "r²SCAN+rVV10 single point, 4 runs (5 atoms, 256 k-points, cell with vacuum): from 18 s to 96 s (spin-polarised) on 4 vCPUs (AMD EPYC), summing to 3.7 min.", "r²SCAN+rVV10 relaxation in a fixed cell, 3 runs (5 atoms, 256 k-points, cell with vacuum): from 21 s (3 steps) to 32 s (5 steps) on 16 vCPUs (AMD EPYC), summing to 74 s.", "r²SCAN+rVV10 single point with band energies (5 atoms, 256 k-points, bands at 120 k-points, cell with vacuum): 11 s on 16 vCPUs (AMD EPYC).", "Together these used 45 vCPU-minutes."]}}